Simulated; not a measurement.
{"material": "PtBi₂ on CdZnTe₂(110)", "family": "metallic compounds on III–V and II–VI semiconductors", "design": {"semiconductor": "CdZnTe2", "face": "(110)", "contact": "PtBi2"}, "name": "PtBi₂ on CdZnTe₂(110)", "semiconductor": "CdZnTe2", "semiconductor_face": "(110)", "contact": "PtBi2", "contact_structure": "relaxed from COD 9012345", "contact_space_group": "Pa-3", "spin": "none, so any magnetic order is left out", "terminating_element": null, "segregated_element": null, "method": "Periodic cells of alternating semiconductor and contact, each with two interfaces and its own orientation of the contact, which takes the strain. The learned potential PET-MAD chose each cell's endings and arrangement. Our DFT code then relaxed all but the semiconductor's middle in r²SCAN (PAW, 480 eV). A barrier joins r²SCAN's Fermi level to the bulk's HSE06 band edges through the electrostatic potential in that middle, with spin–orbit coupling in the valence edge. It and the interface energy are means of the cell's two interfaces. The interface energy is against the bulk semiconductor and the strained contact, whose strain energy is the learned potential's, at the chemical potentials given, which are in the middle of any range that is left free, and against the pure element for any added atoms. That with no reservoir has each cell at the potentials that favour it least, of those that the two crystals allow with the difference between the two mixed elements held as given. A relaxation has settled once its forces are under 0.12 eV/Å and the next step promises under 0.03 eV, or once they are under 0.35 eV/Å and two steps have gained under 0.03 eV.", "check_against_measurements": {"summary": "This method failed its comparison with measurements on such contacts. Against 47 published barriers of cleanly laid contacts on III–V crystals, nearly all pure metals and two on an antimony-covered face, it was 0.30 eV off (root mean square), and 0.19 eV too low on average. The difference between two contacts on one crystal was 0.22 eV off, which is worse than the 0.17 eV of predicting none, though the difference between two semiconductors under one metal did beat that. These compounds, the ordered alloys and interface energies are unchecked. So these values are this method's, and aren't known to be a real contact's.", "properties": {}}, "notes": ["every interface is clean and at 0 K; the search lets the outer 3 to 4 Å of each crystal mix, which for a reactive metal can take up most or all of the contact, as that may be only 11 Å thick", "the search is short and can miss the lowest arrangement, and the barriers have no image lowering or band bending", "the k-mesh is shifted to leave out the zone's centre, so states at a band's very edge aren't sampled; a negative barrier means that the Fermi level lies in the band, and its size is rough", "VASP supplied the band edges' small steps from the k-mesh to the true extrema, and the spin–orbit shift", "the two mixed elements' chemical potentials differ as the energies of formation of CdTe and ZnTe do, or as nearly as the contact allows", "CdZnTe₂ is an ordered crystal, which stands for the alloy with equal parts", "a parent compound's calculated gap is 0.2 to 0.4 eV too narrow, so this crystal's is probably narrower than the real alloy's", "the comparison with measurements above has no II–VI crystal; in a separate one, electron barriers on ZnS, ZnTe and CdTe were nearly 0.4 eV too low"], "caution": "Some of these results are doubtful; see the notes after them.", "electron_barrier_eV": 0.73, "hole_barrier_eV": 0.75, "hse06_band_gap_eV": 1.48, "interface_energy_J_per_m2": 0.78, "interface_energy_with_no_reservoir_J_per_m2": 0.88, "values_are": "means over the cells", "cells_without_a_result": 0, "barrier_standard_error_eV": 0.08, "barrier_standard_error_is": "from the 0.14 eV by which such a contact's cells usually scatter", "chemical_potentials_against_the_elements_eV": {"Cd": -0.56, "Zn": -0.56, "Te": -0.56, "Pt": -0.4, "Bi": -0.2}, "cells": [{"contact_face": "(100)", "contact_strains_percent": [-1.0, -5.8], "area_angstrom2": 85.5, "formula": "Bi32Cd21Pt12Te39Zn18", "electron_barrier_eV": 0.73, "hole_barrier_eV": 0.74, "interface_energy_J_per_m2": 0.79, "rough_electron_barriers_at_the_semiconductors_upper_and_lower_faces_from_the_field_in_its_middle_eV": [0.68, 0.79], "k_mesh": [4, 2, 1], "largest_force_eV_per_angstrom": 0.432, "relaxation_settled": false, "thickest_mixed_layer_angstrom": 0.0, "contact_atoms": 44, "contact_atoms_over_3.6_angstrom_from_the_semiconductors": 37, "structure_from_the_learned_potential": {"lattice_angstrom": [[0.0, 6.376, 0.0], [-13.403, 0.0, 0.0], [-1.237, -2.177, 43.55]], "species": ["Pt", "Pt", "Pt", "Pt", "Bi", "Bi", "Bi", "Bi", "Bi", "Bi", "Bi", "Bi", "Te", "Te", "Te", "Cd", "Cd", "Cd", "Te", "Zn", "Zn", "Zn", "Te", "Te", "Te", "Te", "Cd", "Te", "Cd", "Cd", "Zn", "Te", "Zn", "Te", "Zn", "Te", "Te", "Cd", "Te", "Cd", "Te", "Cd", "Zn", "Te", "Zn", "Te", "Zn", "Te", "Te", "Cd", "Te", "Cd", "Te", "Cd", "Zn", "Te", "Zn", "Te", "Zn", "Te", "Te", "Cd", "Te", "Cd", "Te", "Cd", "Zn", "Te", "Zn", "Te", "Zn", "Te", "Te", "Cd", "Te", "Cd", "Te", "Cd", "Zn", "Te", "Te", "Zn", "Zn", "Te", "Cd", "Cd", "Cd", "Te", "Te", "Te", "Bi", "Bi", "Bi", "Bi", "Bi", "Bi", "Bi", "Bi", "Pt", "Pt", "Pt", "Pt", "Bi", "Bi", "Bi", "Bi", "Bi", "Bi", "Bi", "Bi", "Pt", "Pt", "Pt", "Pt", "Bi", "Bi", "Bi", "Bi", "Bi", "Bi", "Bi", "Bi"], "cartesian_positions_angstrom": [[-0.609, 3.135, -19.344], [-7.295, 3.129, -19.323], [-3.999, 6.356, -19.194], [-10.663, 6.406, -19.098], [-4.881, 3.892, -18.287], [-8.3, 5.45, -18.069], [-1.649, 5.452, -18.086], [-11.675, 3.964, -18.16], [-0.75, 1.82, -16.895], [-7.4, 1.84, -16.857], [-4.383, 1.132, -16.705], [-11.126, 1.256, -16.65], [-13.375, 5.029, -14.561], [-8.979, 5.086, -14.537], [-4.453, 4.974, -14.58], [-2.179, 3.263, -14.512], [-11.152, 3.396, -14.188], [-6.774, 3.38, -14.333], [-2.234, 1.468, -12.33], [-13.426, 6.331, -12.279], [-8.928, 6.368, -12.243], [-4.446, 6.353, -12.309], [-6.685, 1.461, -12.285], [-11.181, 1.44, -12.212], [-0.014, 4.916, -10.027], [-4.461, 4.922, -10.057], [-2.237, 3.179, -10.074], [-8.924, 4.909, -10.021], [-6.683, 3.187, -10.04], [-11.173, 3.208, -10.003], [-8.931, 0.001, -7.803], [-11.172, 1.454, -7.805], [-4.463, -0.002, -7.813], [-6.698, 1.461, -7.816], [-13.414, 0.004, -7.804], [-2.239, 1.471, -7.829], [-8.936, 4.912, -5.585], [-11.169, 3.188, -5.585], [-4.468, 4.912, -5.585], [-6.702, 3.188, -5.585], [-13.403, 4.912, -5.585], [-2.234, 3.188, -5.585], [-8.936, 0.0, -3.351], [-11.169, 1.464, -3.351], [-4.468, 0.0, -3.351], [-6.702, 1.464, -3.351], [-13.403, 0.0, -3.351], [-2.234, 1.464, -3.351], [-8.936, 4.912, -1.117], [-11.169, 3.188, -1.117], [-4.468, 4.912, -1.117], [-6.702, 3.188, -1.117], [-13.403, 4.912, -1.117], [-2.234, 3.188, -1.117], [-8.936, 0.0, 1.117], [-11.169, 1.464, 1.117], [-4.468, 0.0, 1.117], [-6.702, 1.464, 1.117], [-13.403, 0.0, 1.117], [-2.234, 1.464, 1.117], [-8.936, 4.912, 3.351], [-11.169, 3.188, 3.351], [-4.468, 4.912, 3.351], [-6.702, 3.188, 3.351], [-13.403, 4.912, 3.351], [-2.234, 3.188, 3.351], [-8.936, 0.0, 5.585], [-11.169, 1.464, 5.585], [-4.468, 0.0, 5.585], [-6.702, 1.464, 5.585], [-13.403, 0.0, 5.585], [-2.234, 1.464, 5.585], [-8.931, 4.894, 7.785], [-11.182, 3.192, 7.804], [-4.447, 4.916, 7.816], [-6.673, 3.193, 7.81], [-13.415, 4.907, 7.81], [-2.23, 3.158, 7.844], [-8.927, 0.01, 9.976], [-6.678, 1.44, 10.035], [-11.188, 1.434, 10.02], [-4.434, 6.34, 10.07], [-0.028, 6.317, 10.069], [-2.226, 1.458, 10.107], [-11.159, 3.444, 11.935], [-6.753, 3.358, 12.055], [-2.169, 3.255, 12.279], [-8.918, 5.078, 12.238], [-4.476, 4.936, 12.306], [-13.396, 5.058, 12.38], [-3.467, 2.324, 15.042], [-7.275, 1.631, 14.839], [-10.598, -0.614, 15.24], [-13.796, 2.158, 14.856], [-3.419, -0.662, 15.433], [-10.198, 2.372, 14.924], [-7.318, 4.754, 16.188], [-13.83, 4.924, 16.629], [-8.891, 0.765, 17.118], [-1.725, 1.117, 17.065], [-4.975, 5.186, 17.574], [-11.354, 5.615, 17.83], [-12.597, 1.684, 18.165], [-6.202, 1.301, 17.942], [-9.392, 3.464, 18.163], [-2.751, 3.49, 18.251], [-9.528, 0.17, 19.815], [-2.895, 0.203, 19.524], [-12.817, 4.9, 20.094], [-6.14, 4.847, 20.002], [-11.984, 1.02, 20.862], [-5.282, 0.993, 20.728], [-8.618, 4.142, 20.818], [-1.925, 4.234, 20.839], [-1.12, 1.67, 21.621], [-7.697, 1.717, 21.719], [-11.004, 3.376, 21.928], [-4.305, 3.346, 21.845], [-11.109, 0.304, 23.451], [-4.361, 0.212, 23.312], [-1.073, 4.762, 23.47], [-7.798, 4.762, 23.453]]}, "structure_relaxed_in_r2scan": {"lattice_angstrom": [[0.0, 6.376, 0.0], [-13.403, 0.0, 0.0], [-0.941, -2.757, 43.784]], "species": ["Pt", "Pt", "Pt", "Pt", "Bi", "Bi", "Bi", "Bi", "Bi", "Bi", "Bi", "Bi", "Te", "Te", "Te", "Cd", "Cd", "Cd", "Te", "Zn", "Zn", "Zn", "Te", "Te", "Te", "Te", "Cd", "Te", "Cd", "Cd", "Zn", "Te", "Zn", "Te", "Zn", "Te", "Te", "Cd", "Te", "Cd", "Te", "Cd", "Zn", "Te", "Zn", "Te", "Zn", "Te", "Te", "Cd", "Te", "Cd", "Te", "Cd", "Zn", "Te", "Zn", "Te", "Zn", "Te", "Te", "Cd", "Te", "Cd", "Te", "Cd", "Zn", "Te", "Zn", "Te", "Zn", "Te", "Te", "Cd", "Te", "Cd", "Te", "Cd", "Zn", "Te", "Te", "Zn", "Zn", "Te", "Cd", "Cd", "Cd", "Te", "Te", "Te", "Bi", "Bi", "Bi", "Bi", "Bi", "Bi", "Bi", "Bi", "Pt", "Pt", "Pt", "Pt", "Bi", "Bi", "Bi", "Bi", "Bi", "Bi", "Bi", "Bi", "Pt", "Pt", "Pt", "Pt", "Bi", "Bi", "Bi", "Bi", "Bi", "Bi", "Bi", "Bi"], "cartesian_positions_angstrom": [[-0.671, 3.031, -19.332], [-7.384, 2.994, -19.451], [-4.021, 6.273, -19.346], [-10.696, 6.25, -19.18], [-4.971, 3.834, -18.444], [-8.253, 5.413, -18.174], [-1.711, 5.403, -18.064], [-11.687, 3.819, -18.21], [-1.145, 1.878, -16.888], [-7.79, 1.91, -16.961], [-4.302, 1.163, -16.922], [-10.876, 1.153, -16.752], [-13.33, 5.101, -14.557], [-8.947, 5.086, -14.543], [-4.449, 4.914, -14.61], [-2.119, 3.37, -14.353], [-11.146, 3.486, -14.077], [-6.757, 3.294, -14.457], [-2.237, 1.444, -12.316], [-13.403, 6.357, -12.252], [-8.893, 6.366, -12.253], [-4.466, 6.304, -12.354], [-6.669, 1.464, -12.317], [-11.151, 1.446, -12.217], [-0.005, 4.902, -10.023], [-4.455, 4.921, -10.063], [-2.242, 3.172, -10.076], [-8.908, 4.911, -10.024], [-6.673, 3.18, -10.075], [-11.155, 3.209, -10.007], [-8.918, 0.006, -7.808], [-11.164, 1.456, -7.803], [-4.462, -0.003, -7.821], [-6.689, 1.472, -7.824], [-13.408, 0.003, -7.809], [-2.234, 1.47, -7.822], [-8.936, 4.912, -5.585], [-11.169, 3.188, -5.585], [-4.468, 4.912, -5.585], [-6.702, 3.188, -5.585], [-13.403, 4.912, -5.585], [-2.234, 3.188, -5.585], [-8.936, 0.0, -3.351], [-11.169, 1.464, -3.351], [-4.468, 0.0, -3.351], [-6.702, 1.464, -3.351], [-13.403, 0.0, -3.351], [-2.234, 1.464, -3.351], [-8.936, 4.912, -1.117], [-11.169, 3.188, -1.117], [-4.468, 4.912, -1.117], [-6.702, 3.188, -1.117], [-13.403, 4.912, -1.117], [-2.234, 3.188, -1.117], [-8.936, 0.0, 1.117], [-11.169, 1.464, 1.117], [-4.468, 0.0, 1.117], [-6.702, 1.464, 1.117], [-13.403, 0.0, 1.117], [-2.234, 1.464, 1.117], [-8.936, 4.912, 3.351], [-11.169, 3.188, 3.351], [-4.468, 4.912, 3.351], [-6.702, 3.188, 3.351], [-13.403, 4.912, 3.351], [-2.234, 3.188, 3.351], [-8.936, 0.0, 5.585], [-11.169, 1.464, 5.585], [-4.468, 0.0, 5.585], [-6.702, 1.464, 5.585], [-13.403, 0.0, 5.585], [-2.234, 1.464, 5.585], [-8.936, 4.9, 7.789], [-11.159, 3.153, 7.855], [-4.434, 4.894, 7.796], [-6.685, 3.199, 7.799], [-13.367, 4.916, 7.82], [-2.192, 3.182, 7.818], [-8.949, -0.037, 10.023], [-6.664, 1.384, 9.98], [-11.135, 1.5, 10.146], [-4.42, 6.313, 10.052], [0.08, 6.337, 10.077], [-2.185, 1.416, 10.034], [-11.15, 3.43, 12.228], [-6.668, 3.475, 11.754], [-2.108, 3.45, 11.898], [-8.851, 5.038, 12.278], [-4.423, 4.963, 12.324], [-13.374, 5.123, 12.399], [-4.34, 2.337, 15.395], [-8.187, 1.514, 14.88], [-10.717, -0.251, 15.437], [-14.679, 1.864, 14.999], [-3.723, -0.648, 15.761], [-11.009, 2.898, 15.332], [-7.438, 4.219, 16.351], [-13.983, 4.517, 16.515], [-8.464, 0.234, 17.309], [-1.658, 0.562, 17.371], [-4.942, 3.924, 17.499], [-11.466, 4.663, 17.682], [-12.416, 0.833, 18.389], [-5.795, 0.432, 18.174], [-9.2, 2.632, 18.372], [-2.476, 2.992, 18.434], [-9.408, -0.678, 19.791], [-2.534, -0.364, 19.894], [-12.598, 4.16, 20.142], [-5.93, 4.067, 20.03], [-11.76, 0.267, 21.007], [-5.039, 0.239, 20.866], [-8.391, 3.381, 20.946], [-1.681, 3.534, 21.032], [-0.796, 1.038, 21.93], [-7.546, 0.89, 21.761], [-10.792, 2.664, 22.056], [-4.109, 2.654, 21.959], [-10.884, -0.434, 23.562], [-4.113, -0.435, 23.439], [-0.837, 4.093, 23.682], [-7.527, 4.094, 23.493]]}}, {"contact_face": "(100)", "contact_strains_percent": [-1.0, -5.8], "area_angstrom2": 85.5, "formula": "Bi28Cd21Pt12Te42Zn21", "electron_barrier_eV": 0.61, "hole_barrier_eV": 0.86, "interface_energy_J_per_m2": 0.95, "rough_electron_barriers_at_the_semiconductors_upper_and_lower_faces_from_the_field_in_its_middle_eV": [0.51, 0.71], "k_mesh": [4, 2, 1], "largest_force_eV_per_angstrom": 0.047, "relaxation_settled": true, "thickest_mixed_layer_angstrom": 0.0, "contact_atoms": 40, "contact_atoms_over_3.6_angstrom_from_the_semiconductors": 31, "structure_from_the_learned_potential": {"lattice_angstrom": [[0.0, 6.376, 0.0], [-13.403, 0.0, 0.0], [4.652, 1.294, 45.013]], "species": ["Pt", "Pt", "Pt", "Pt", "Bi", "Bi", "Bi", "Bi", "Bi", "Bi", "Te", "Te", "Te", "Cd", "Cd", "Cd", "Zn", "Zn", "Te", "Zn", "Te", "Te", "Te", "Te", "Te", "Cd", "Cd", "Cd", "Zn", "Te", "Zn", "Te", "Zn", "Te", "Te", "Cd", "Te", "Cd", "Te", "Cd", "Zn", "Te", "Zn", "Te", "Zn", "Te", "Te", "Cd", "Te", "Cd", "Te", "Cd", "Zn", "Te", "Zn", "Te", "Zn", "Te", "Te", "Cd", "Te", "Cd", "Te", "Cd", "Zn", "Te", "Zn", "Te", "Zn", "Te", "Te", "Cd", "Te", "Cd", "Te", "Cd", "Zn", "Zn", "Zn", "Te", "Te", "Te", "Te", "Te", "Te", "Cd", "Cd", "Cd", "Zn", "Zn", "Zn", "Te", "Te", "Te", "Bi", "Bi", "Bi", "Bi", "Bi", "Bi", "Pt", "Pt", "Pt", "Pt", "Bi", "Bi", "Bi", "Bi", "Bi", "Bi", "Bi", "Bi", "Pt", "Pt", "Pt", "Pt", "Bi", "Bi", "Bi", "Bi", "Bi", "Bi", "Bi", "Bi"], "cartesian_positions_angstrom": [[-6.325, 2.783, -19.198], [-12.503, 3.073, -19.053], [-4.785, 0.404, -18.904], [-11.4, 0.51, -18.796], [-0.121, 5.316, -17.984], [-6.891, 5.191, -18.017], [-3.059, 2.529, -17.435], [-10.094, 2.74, -17.468], [-5.874, 1.69, -16.701], [-12.863, 1.753, -16.637], [-8.952, 5.064, -14.596], [-13.409, 4.964, -14.51], [-4.493, 5.108, -14.579], [-11.124, 3.286, -14.401], [-2.318, 3.384, -14.331], [-6.715, 3.537, -14.054], [-8.967, 6.333, -12.295], [-13.393, 6.368, -12.274], [-11.17, 1.462, -12.276], [-4.453, 6.357, -12.276], [-2.231, 1.463, -12.299], [-6.713, 1.44, -12.237], [-8.934, 4.911, -10.037], [-13.406, 4.922, -10.038], [-4.468, 4.91, -10.039], [-11.169, 3.195, -10.042], [-2.227, 3.19, -10.053], [-6.702, 3.187, -10.006], [-8.943, -0.002, -7.808], [-11.173, 1.464, -7.819], [-4.462, -0.004, -7.808], [-6.703, 1.45, -7.803], [-13.406, 0.004, -7.805], [-2.236, 1.466, -7.824], [-8.936, 4.912, -5.585], [-11.169, 3.188, -5.585], [-4.468, 4.912, -5.585], [-6.702, 3.188, -5.585], [-13.403, 4.912, -5.585], [-2.234, 3.188, -5.585], [-8.936, 0.0, -3.351], [-11.169, 1.464, -3.351], [-4.468, 0.0, -3.351], [-6.702, 1.464, -3.351], [-13.403, 0.0, -3.351], [-2.234, 1.464, -3.351], [-8.936, 4.912, -1.117], [-11.169, 3.188, -1.117], [-4.468, 4.912, -1.117], [-6.702, 3.188, -1.117], [-13.403, 4.912, -1.117], [-2.234, 3.188, -1.117], [-8.936, 0.0, 1.117], [-11.169, 1.464, 1.117], [-4.468, 0.0, 1.117], [-6.702, 1.464, 1.117], [-13.403, 0.0, 1.117], [-2.234, 1.464, 1.117], [-8.936, 4.912, 3.351], [-11.169, 3.188, 3.351], [-4.468, 4.912, 3.351], [-6.702, 3.188, 3.351], [-13.403, 4.912, 3.351], [-2.234, 3.188, 3.351], [-8.936, 0.0, 5.585], [-11.169, 1.464, 5.585], [-4.468, 0.0, 5.585], [-6.702, 1.464, 5.585], [-13.403, 0.0, 5.585], [-2.234, 1.464, 5.585], [-8.925, 4.913, 7.828], [-11.135, 3.174, 7.815], [-4.481, 4.903, 7.817], [-6.708, 3.168, 7.827], [-13.39, 4.881, 7.781], [-2.244, 3.193, 7.793], [-13.377, 0.022, 9.932], [-8.911, -0.03, 10.065], [-4.512, -0.002, 10.022], [-2.246, 1.436, 10.016], [-11.143, 1.457, 10.07], [-6.713, 1.48, 10.101], [-13.362, 4.856, 12.121], [-8.875, 4.88, 12.318], [-4.543, 4.915, 12.275], [-2.287, 3.293, 12.116], [-11.076, 3.163, 12.323], [-6.7, 3.05, 12.454], [-0.023, 0.358, 13.876], [-8.91, -0.038, 14.537], [-4.582, 0.049, 14.438], [-2.272, 1.564, 14.365], [-11.206, 1.451, 14.579], [-6.718, 1.52, 14.817], [-3.516, 5.499, 16.879], [-1.697, 2.936, 17.07], [-9.834, 2.033, 17.4], [-8.645, 5.008, 17.047], [-5.356, 2.917, 17.993], [-12.084, 4.708, 17.914], [-3.193, 1.305, 18.742], [-10.094, -0.144, 19.144], [-11.762, 2.306, 19.306], [-4.792, 5.314, 19.292], [-9.407, 3.754, 20.25], [-2.686, 3.68, 20.212], [-7.285, 0.557, 19.496], [-0.541, 0.473, 19.532], [-11.111, 0.633, 21.586], [-4.329, 0.663, 21.417], [-12.694, 3.715, 21.553], [-6.047, 3.856, 21.369], [-10.292, 3.024, 22.803], [-3.672, 2.994, 22.706], [-0.3, -0.212, 22.245], [-6.972, -0.021, 22.242], [-9.207, 5.396, 23.73], [-2.667, 5.393, 23.542], [-7.676, 2.346, 23.633], [-1.044, 2.152, 23.489], [-10.878, 1.952, 25.28], [-3.996, 2.233, 25.41], [-12.837, 5.62, 25.025], [-5.902, 5.933, 24.822]]}, "structure_relaxed_in_r2scan": {"lattice_angstrom": [[0.0, 6.376, 0.0], [-13.403, 0.0, 0.0], [4.63, 1.343, 45.023]], "species": ["Pt", "Pt", "Pt", "Pt", "Bi", "Bi", "Bi", "Bi", "Bi", "Bi", "Te", "Te", "Te", "Cd", "Cd", "Cd", "Zn", "Zn", "Te", "Zn", "Te", "Te", "Te", "Te", "Te", "Cd", "Cd", "Cd", "Zn", "Te", "Zn", "Te", "Zn", "Te", "Te", "Cd", "Te", "Cd", "Te", "Cd", "Zn", "Te", "Zn", "Te", "Zn", "Te", "Te", "Cd", "Te", "Cd", "Te", "Cd", "Zn", "Te", "Zn", "Te", "Zn", "Te", "Te", "Cd", "Te", "Cd", "Te", "Cd", "Zn", "Te", "Zn", "Te", "Zn", "Te", "Te", "Cd", "Te", "Cd", "Te", "Cd", "Zn", "Zn", "Zn", "Te", "Te", "Te", "Te", "Te", "Te", "Cd", "Cd", "Cd", "Zn", "Zn", "Zn", "Te", "Te", "Te", "Bi", "Bi", "Bi", "Bi", "Bi", "Bi", "Pt", "Pt", "Pt", "Pt", "Bi", "Bi", "Bi", "Bi", "Bi", "Bi", "Bi", "Bi", "Pt", "Pt", "Pt", "Pt", "Bi", "Bi", "Bi", "Bi", "Bi", "Bi", "Bi", "Bi"], "cartesian_positions_angstrom": [[-6.382, 2.845, -19.215], [-12.556, 2.934, -19.104], [-4.669, 0.456, -18.863], [-11.338, 0.393, -18.726], [-0.092, 5.2, -17.944], [-6.785, 5.252, -17.939], [-2.979, 2.507, -17.468], [-10.087, 2.644, -17.51], [-5.877, 1.786, -16.747], [-12.841, 1.669, -16.612], [-8.983, 5.082, -14.63], [-13.426, 4.965, -14.497], [-4.502, 5.135, -14.592], [-11.145, 3.284, -14.458], [-2.338, 3.395, -14.347], [-6.733, 3.575, -14.059], [-8.979, 6.333, -12.316], [-13.403, 6.383, -12.262], [-11.177, 1.474, -12.3], [-4.472, 6.37, -12.284], [-2.246, 1.473, -12.315], [-6.731, 1.456, -12.265], [-8.942, 4.921, -10.044], [-13.41, 4.925, -10.032], [-4.479, 4.922, -10.04], [-11.175, 3.198, -10.066], [-2.241, 3.2, -10.075], [-6.713, 3.191, -10.031], [-8.946, 0.006, -7.816], [-11.174, 1.475, -7.823], [-4.464, 0.006, -7.814], [-6.705, 1.461, -7.808], [-13.408, 0.012, -7.808], [-2.237, 1.478, -7.829], [-8.936, 4.912, -5.585], [-11.169, 3.188, -5.585], [-4.468, 4.912, -5.585], [-6.702, 3.188, -5.585], [-13.403, 4.912, -5.585], [-2.234, 3.188, -5.585], [-8.936, 0.0, -3.351], [-11.169, 1.464, -3.351], [-4.468, 0.0, -3.351], [-6.702, 1.464, -3.351], [-13.403, 0.0, -3.351], [-2.234, 1.464, -3.351], [-8.936, 4.912, -1.117], [-11.169, 3.188, -1.117], [-4.468, 4.912, -1.117], [-6.702, 3.188, -1.117], [-13.403, 4.912, -1.117], [-2.234, 3.188, -1.117], [-8.936, 0.0, 1.117], [-11.169, 1.464, 1.117], [-4.468, 0.0, 1.117], [-6.702, 1.464, 1.117], [-13.403, 0.0, 1.117], [-2.234, 1.464, 1.117], [-8.936, 4.912, 3.351], [-11.169, 3.188, 3.351], [-4.468, 4.912, 3.351], [-6.702, 3.188, 3.351], [-13.403, 4.912, 3.351], [-2.234, 3.188, 3.351], [-8.936, 0.0, 5.585], [-11.169, 1.464, 5.585], [-4.468, 0.0, 5.585], [-6.702, 1.464, 5.585], [-13.403, 0.0, 5.585], [-2.234, 1.464, 5.585], [-8.933, 4.912, 7.81], [-11.152, 3.181, 7.819], [-4.491, 4.911, 7.818], [-6.714, 3.17, 7.834], [-13.406, 4.888, 7.776], [-2.261, 3.194, 7.803], [-13.4, 0.031, 9.937], [-8.935, -0.024, 10.049], [-4.534, 0.004, 10.04], [-2.268, 1.448, 10.022], [-11.165, 1.465, 10.058], [-6.734, 1.487, 10.1], [-13.402, 4.852, 12.107], [-8.909, 4.882, 12.273], [-4.58, 4.934, 12.29], [-2.335, 3.305, 12.143], [-11.106, 3.166, 12.332], [-6.726, 3.056, 12.472], [-0.081, 0.382, 13.829], [-9.035, -0.03, 14.488], [-4.687, 0.004, 14.527], [-2.35, 1.528, 14.355], [-11.29, 1.472, 14.574], [-6.816, 1.521, 14.808], [-3.562, 5.449, 16.93], [-1.734, 2.817, 17.041], [-9.819, 2.033, 17.416], [-8.715, 4.997, 16.939], [-5.357, 2.855, 18.049], [-12.014, 4.693, 17.903], [-3.182, 1.284, 18.782], [-9.987, -0.21, 19.115], [-11.724, 2.336, 19.329], [-4.779, 5.233, 19.371], [-9.317, 3.698, 20.244], [-2.585, 3.675, 20.219], [-7.221, 0.488, 19.611], [-0.483, 0.48, 19.616], [-11.054, 0.631, 21.532], [-4.372, 0.701, 21.413], [-12.661, 3.741, 21.567], [-5.954, 3.861, 21.52], [-10.255, 3.019, 22.743], [-3.558, 3.003, 22.702], [-0.213, -0.166, 22.319], [-6.916, -0.028, 22.35], [-9.22, 5.38, 23.738], [-2.665, 5.471, 23.486], [-7.7, 2.299, 23.708], [-0.994, 2.205, 23.555], [-10.794, 1.934, 25.262], [-3.94, 2.235, 25.401], [-12.843, 5.676, 25.101], [-5.867, 5.884, 24.888]]}}, {"contact_face": "(110)", "contact_strains_percent": [-5.8, -6.7], "area_angstrom2": 57.0, "formula": "Bi24Cd12Pt12Te24Zn11", "electron_barrier_eV": 0.85, "hole_barrier_eV": 0.63, "interface_energy_J_per_m2": 0.61, "rough_electron_barriers_at_the_semiconductors_upper_and_lower_faces_from_the_field_in_its_middle_eV": [0.91, 0.78], "k_mesh": [4, 4, 1], "largest_force_eV_per_angstrom": 0.055, "relaxation_settled": true, "thickest_mixed_layer_angstrom": 0.0, "contact_atoms": 36, "contact_atoms_over_3.6_angstrom_from_the_semiconductors": 27, "structure_from_the_learned_potential": {"lattice_angstrom": [[0.0, 6.376, 0.0], [-8.936, 0.0, 0.0], [1.821, -3.068, 42.74]], "species": ["Bi", "Bi", "Pt", "Pt", "Pt", "Bi", "Bi", "Te", "Zn", "Te", "Te", "Te", "Cd", "Cd", "Zn", "Te", "Zn", "Te", "Te", "Cd", "Te", "Cd", "Zn", "Te", "Zn", "Te", "Te", "Cd", "Te", "Cd", "Zn", "Te", "Zn", "Te", "Te", "Cd", "Te", "Cd", "Zn", "Te", "Zn", "Te", "Te", "Cd", "Te", "Cd", "Zn", "Te", "Te", "Zn", "Cd", "Te", "Cd", "Te", "Bi", "Bi", "Pt", "Bi", "Bi", "Pt", "Pt", "Bi", "Bi", "Bi", "Bi", "Bi", "Pt", "Pt", "Bi", "Bi", "Bi", "Bi", "Pt", "Pt", "Bi", "Bi", "Bi", "Bi", "Pt", "Pt", "Bi", "Bi", "Bi"], "cartesian_positions_angstrom": [[-0.648, 2.39, -15.227], [-6.905, 0.698, -15.461], [-8.699, 4.914, -15.186], [-4.262, 5.489, -14.982], [-4.968, 1.753, -13.858], [-6.466, 4.128, -13.654], [-1.923, 5.217, -13.345], [-2.561, 2.249, -12.746], [-4.812, 6.032, -12.395], [-6.976, 1.342, -12.03], [-8.915, 5.03, -10.146], [-4.437, 4.932, -10.027], [-2.125, 3.268, -9.953], [-6.742, 3.273, -9.929], [-4.483, 0.041, -7.794], [-6.727, 1.45, -7.778], [-8.943, -0.066, -7.848], [-2.226, 1.452, -7.834], [-4.468, 4.912, -5.585], [-6.702, 3.188, -5.585], [-8.936, 4.912, -5.585], [-2.234, 3.188, -5.585], [-4.468, 0.0, -3.351], [-6.702, 1.464, -3.351], [-8.936, 0.0, -3.351], [-2.234, 1.464, -3.351], [-4.468, 4.912, -1.117], [-6.702, 3.188, -1.117], [-8.936, 4.912, -1.117], [-2.234, 3.188, -1.117], [-4.468, 0.0, 1.117], [-6.702, 1.464, 1.117], [-8.936, 0.0, 1.117], [-2.234, 1.464, 1.117], [-4.468, 4.912, 3.351], [-6.702, 3.188, 3.351], [-8.936, 4.912, 3.351], [-2.234, 3.188, 3.351], [-4.468, 0.0, 5.585], [-6.702, 1.464, 5.585], [-8.936, 0.0, 5.585], [-2.234, 1.464, 5.585], [-4.462, 4.921, 7.816], [-6.699, 3.194, 7.813], [-8.932, 4.905, 7.798], [-2.222, 3.185, 7.819], [-4.495, 0.127, 9.968], [-2.183, 1.42, 10.03], [-6.748, 1.485, 10.056], [-8.895, 6.261, 10.086], [-2.132, 3.333, 12.049], [-4.51, 4.919, 12.109], [-6.794, 3.196, 12.318], [-8.908, 5.037, 12.411], [-6.058, 1.26, 14.598], [-3.431, 2.753, 14.711], [-4.658, 5.25, 14.758], [-2.162, 6.073, 15.649], [-0.055, 3.054, 15.772], [-6.87, 2.067, 17.158], [-2.246, 2.033, 17.148], [-5.654, 4.547, 17.159], [-8.264, 6.047, 17.265], [-2.313, 4.518, 18.32], [-4.572, 1.266, 18.373], [-7.805, 2.83, 19.705], [-0.126, 5.262, 19.799], [-4.564, 5.271, 19.718], [-1.391, 1.3, 19.771], [-4.572, 2.856, 20.971], [-6.804, 6.049, 21.068], [-1.034, 4.48, 22.328], [-6.809, 2.074, 22.339], [-2.338, 2.07, 22.275], [-3.569, 6.014, 22.334], [-6.778, 4.46, 23.663], [-0.136, 1.21, 23.582], [-3.246, 2.84, 24.83], [-4.463, 5.286, 24.859], [-0.085, 5.31, 25.062], [-5.818, 1.27, 24.971], [-0.158, 2.842, 26.19], [-2.377, 6.2, 26.493]]}, "structure_relaxed_in_r2scan": {"lattice_angstrom": [[0.0, 6.376, 0.0], [-8.936, 0.0, 0.0], [1.931, -3.057, 42.728]], "species": ["Bi", "Bi", "Pt", "Pt", "Pt", "Bi", "Bi", "Te", "Zn", "Te", "Te", "Te", "Cd", "Cd", "Zn", "Te", "Zn", "Te", "Te", "Cd", "Te", "Cd", "Zn", "Te", "Zn", "Te", "Te", "Cd", "Te", "Cd", "Zn", "Te", "Zn", "Te", "Te", "Cd", "Te", "Cd", "Zn", "Te", "Zn", "Te", "Te", "Cd", "Te", "Cd", "Zn", "Te", "Te", "Zn", "Cd", "Te", "Cd", "Te", "Bi", "Bi", "Pt", "Bi", "Bi", "Pt", "Pt", "Bi", "Bi", "Bi", "Bi", "Bi", "Pt", "Pt", "Bi", "Bi", "Bi", "Bi", "Pt", "Pt", "Bi", "Bi", "Bi", "Bi", "Pt", "Pt", "Bi", "Bi", "Bi"], "cartesian_positions_angstrom": [[-0.613, 2.486, -15.352], [-6.939, 0.73, -15.433], [-8.743, 5.012, -15.205], [-4.299, 5.488, -14.978], [-4.98, 1.801, -13.902], [-6.575, 4.149, -13.6], [-1.91, 5.363, -13.322], [-2.522, 2.219, -12.852], [-4.828, 6.041, -12.446], [-6.946, 1.397, -12.017], [-8.903, 5.001, -10.134], [-4.399, 4.94, -10.06], [-2.11, 3.236, -9.997], [-6.692, 3.287, -9.897], [-4.473, 0.041, -7.802], [-6.72, 1.442, -7.774], [-8.945, -0.076, -7.853], [-2.221, 1.454, -7.846], [-4.468, 4.912, -5.585], [-6.702, 3.188, -5.585], [-8.936, 4.912, -5.585], [-2.234, 3.188, -5.585], [-4.468, 0.0, -3.351], [-6.702, 1.464, -3.351], [-8.936, 0.0, -3.351], [-2.234, 1.464, -3.351], [-4.468, 4.912, -1.117], [-6.702, 3.188, -1.117], [-8.936, 4.912, -1.117], [-2.234, 3.188, -1.117], [-4.468, 0.0, 1.117], [-6.702, 1.464, 1.117], [-8.936, 0.0, 1.117], [-2.234, 1.464, 1.117], [-4.468, 4.912, 3.351], [-6.702, 3.188, 3.351], [-8.936, 4.912, 3.351], [-2.234, 3.188, 3.351], [-4.468, 0.0, 5.585], [-6.702, 1.464, 5.585], [-8.936, 0.0, 5.585], [-2.234, 1.464, 5.585], [-4.45, 4.921, 7.823], [-6.694, 3.211, 7.805], [-8.935, 4.902, 7.796], [-2.221, 3.171, 7.837], [-4.496, 0.139, 9.979], [-2.168, 1.422, 10.059], [-6.744, 1.502, 10.043], [-8.874, 6.252, 10.088], [-2.117, 3.36, 12.069], [-4.506, 4.934, 12.142], [-6.776, 3.16, 12.35], [-8.874, 5.04, 12.422], [-6.076, 1.232, 14.611], [-3.454, 2.738, 14.725], [-4.714, 5.209, 14.792], [-2.238, 6.034, 15.782], [-0.099, 3.055, 15.825], [-6.91, 2.033, 17.164], [-2.297, 2.036, 17.188], [-5.702, 4.502, 17.183], [-8.288, 5.998, 17.284], [-2.35, 4.467, 18.423], [-4.624, 1.234, 18.404], [-7.82, 2.823, 19.719], [-0.158, 5.243, 19.823], [-4.61, 5.248, 19.76], [-1.393, 1.292, 19.795], [-4.568, 2.847, 21.016], [-6.857, 6.079, 21.047], [-1.066, 4.467, 22.331], [-6.803, 2.071, 22.37], [-2.334, 2.045, 22.301], [-3.58, 5.989, 22.326], [-6.775, 4.478, 23.635], [-0.118, 1.178, 23.567], [-3.196, 2.851, 24.844], [-4.495, 5.276, 24.865], [-0.081, 5.291, 25.055], [-5.756, 1.316, 24.945], [-0.127, 2.831, 26.177], [-2.364, 6.225, 26.397]]}}], "notes_on_the_results": {"notes": ["the relaxation of cell 1 stopped before it had settled, so those values aren't a fully relaxed interface's", "the search could add or remove atoms at the chemical potentials given, as if from a reservoir, and the interface energy includes what that gained; had the two crystals been their only source, with pure elements left over or the alloy's proportions shifted, the same cells would give 0.88 J/m², or less if those elements reacted in turn"]}, "run_times": ["structure search with the learned potential PET-MAD, 3 runs (83 to 124 atoms): 423 to 832 s each on 16 vCPUs (AMD EPYC).", "r²SCAN relaxation in our DFT code, 3 runs (83 to 124 atoms): 188 to 1,217 s each on 16 vCPUs (AMD EPYC, Intel Xeon).", "r²SCAN single point in our DFT code (122 atoms): 1,825 s on 16 vCPUs (Intel Xeon).", "r²SCAN single point in our DFT code, 2 runs (83 to 124 atoms): 133 to 171 s each on 16 vCPUs (AMD EPYC, Intel Xeon)."]}